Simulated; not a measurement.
{"formula": "ScZrPt4Ga2", "space_group": "P-6m2", "property": "relaxed structure and formation energy", "method": {"name": "r²SCAN", "program": "our DFT code", "known_error": "On alloys and other crystals with few anions or none in our tests, it missed measured formation enthalpies by 0.05 eV per atom and volumes by 1.5% on average. Its competing phases and elements may have used any of our builds. Put on one zero, their energies agreed within 0.13 meV per atom in nine of ten, but about one magnetic run in fifty ended in another state."}, "notes": ["A learned potential took the relaxation's first steps, and DFT finished it. No distortion of lower symmetry was looked for, except any that an order of spins or orbitals brings, so the crystal may be unstable against one.", "The values with spin–orbit coupling rest on a further run, with no atom moved. All the others leave it out. In our tests on six compounds, our DFT code and VASP differed by 0.01 eV per atom on average in the coupling's effect on the formation energy.", "The hull is built from a list of measured and predicted phases of these elements, in the same method. Most of those were relaxed by a learned potential and then loosely by DFT, which in a few left the potential's cell as it was.", "In our tests the cohesive energies of 22 transition metals missed by 0.4 eV per atom on average, and a compound carries its elements' errors in proportion.", "The states at the Fermi level are averaged over about 0.1 eV.", "A label such as Pt1 counts that element's sites, in the structure's order.", "Our list of phases has no other structure of this formula, so none was compared."], "structure": {"cell": {"a": 4.274, "c": 8.669}, "sites": [["Sc", "1a", 0, 0, 0], ["Zr", "1d", "1/3", "2/3", 0.5], ["Pt", "2g", 0, 0, 0.34], ["Pt", "2h", "1/3", "2/3", 0.1633], ["Ga", "2i", "2/3", "1/3", 0.2407]], "relaxed_in": "r²SCAN", "before_relaxation": {"source": "a calculated one from the Open Quantum Materials Database", "space_group": "P-6m2", "cell": {"a": 4.311, "c": 8.717}, "sites": [["Sc", "1a", 0, 0, 0], ["Zr", "1d", "1/3", "2/3", 0.5], ["Pt", "2g", 0, 0, 0.3402], ["Pt", "2h", "1/3", "2/3", 0.163], ["Ga", "2i", "2/3", "1/3", 0.2394]]}}, "values": {"formation_energy_eV_per_atom": -1.098, "energy_above_hull_meV_per_atom": 6, "cohesive_energy_eV_per_atom": 5.86, "band_gap_eV": 0.0, "states_at_fermi_level_per_eV_per_atom": 0.5, "unenhanced_sommerfeld_coefficient_mJ_per_K2_per_mol_of_atoms": 1.17, "density_g_per_cm3": 12.79, "volume_Å3_per_atom": 17.14, "magnetic_order": "none", "formation_energy_with_spin_orbit_eV_per_atom": -1.079, "band_gap_with_spin_orbit_eV": 0.0, "states_at_fermi_level_with_spin_orbit_per_eV_per_atom": 0.5, "dimensions_of_bonding": 3, "is_polar": false, "nearest_neighbours_Å": {"Pt–Ga": 2.56, "Zr–Pt": 2.83, "Sc–Pt": 2.84}, "neighbours": {"Sc": "8 Pt (6 at 2.84 and 2 at 2.95 Å) and 6 Ga at 3.23 Å", "Zr": "8 Pt (6 at 2.83 and 2 at 2.92 Å) and 6 Ga at 3.34 Å", "Pt1": "3 Ga at 2.61 Å, 4 Pt (1 at 2.77 and 3 at 2.90 Å), 3 Zr at 2.83 Å and 1 Sc at 2.95 Å", "Pt2": "3 Ga at 2.56 Å, 4 Pt (1 at 2.83 and 3 at 2.90 Å), 3 Sc at 2.84 Å and 1 Zr at 2.92 Å", "Ga": "6 Pt (3 at 2.56 and 3 at 2.61 Å), 3 Sc at 3.23 Å and 3 Zr at 3.34 Å"}, "lowest_mixture_of_other_formulas": [{"formula": "Pt2ZrGa", "space_group": "P6_3/mmc", "share_of_atoms": 0.438, "formation_energy_eV_per_atom": -1.089, "structure_is_from": "our own calculations"}, {"formula": "Sc4Pt7Ga6", "space_group": "Im-3m", "share_of_atoms": 0.398, "formation_energy_eV_per_atom": -1.093, "structure_is_from": "Alexandria"}, {"formula": "ScZr2Pt9", "space_group": "P4/mmm", "share_of_atoms": 0.094, "formation_energy_eV_per_atom": -1.132, "structure_is_from": "Alexandria"}, {"formula": "ScPt2", "space_group": "I4_1/amd", "share_of_atoms": 0.07, "formation_energy_eV_per_atom": -1.218, "structure_is_from": "Alexandria"}], "energy_above_that_mixture_meV_per_atom": 6}, "notes_on_the_results": {"notes": ["The formation energy is relative to hcp Sc (ferromagnetic in r²SCAN, unlike the real metal; the moments lower that metal by about 40 meV per Sc atom), ω-Zr (lower in r²SCAN than its usual form), fcc Pt and α-Ga.", "The relaxed crystal is itself among the listed phases, one from OQMD.", "No lower state came from starting with parallel spins."]}, "run_times": {"relaxation_and_ground_state": ["The learned potential PET-MAD, first guess at the structure, which DFT may not use (8 atoms): 15 s on 4 vCPUs (AMD EPYC).", "Our DFT code, r²SCAN single point, 5 runs (8 atoms): from 9 s (256 k-points, light settings) to 19 s (864 k-points) on 4 vCPUs (AMD EPYC), summing to 65 s.", "Our DFT code, r²SCAN relaxation (8 atoms, 405 k-points, 4 steps): 18 s on 4 vCPUs (AMD EPYC).", "Our DFT code, r²SCAN single point with band energies (8 atoms, 405 k-points, bands at 147 k-points): 24 s on 4 vCPUs (AMD EPYC).", "Our DFT code, r²SCAN single point with density of states (8 atoms, 196 k-points, 1,568-point k-mesh for the density of states): 18 s on 4 vCPUs (AMD EPYC).", "Our DFT code, r²SCAN+SOC single point with density of states (8 atoms, 196 k-points, 1,568-point k-mesh for the density of states): 23 s on 16 vCPUs (AMD EPYC).", "Together these used 15 vCPU-minutes."]}}